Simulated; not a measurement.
{"material": "amorphous Ge₀.₆Mg₀.₄O₁.₆ on 4H-SiC", "family": "amorphous insulators on GaN and silicon carbide", "design": {"channel": "4H-SiC", "host": "Ge", "guest": "Mg", "share": 0.4, "nitrogen": 0}, "what": "one periodic stack of amorphous Ge₀.₆Mg₀.₄O₁.₆ and 4H-SiC(0001), with two interfaces", "formula": "Mg17C120Ge26H24O81Si120", "method": "Quenched from the melt with the learned potential PET-MAD, and partly relaxed in r²SCAN with the channel's inner planes held. The barriers use this stack's line-up, HSE06 edges for the channel, and dielectric-dependent PBE0 edges for the vibrating glass. The channel is two mirrored halves, whose backs are capped with hydrogen and face each other across a gap.", "check_against_measurements": {"summary": "Barriers for holes were compared with 18 photoemission values from three groups, mostly of simple oxides on GaN. A change of insulator within one group's values was 0.63 eV off, against 1.03 eV for predicting no change, but among the metal oxides alone it was hardly better than predicting no change. Barriers for electrons failed the same check (1.6 eV off, no better than no change), and oxynitrides, the interface's own dipole and the other properties are unchecked.", "properties": {"barrier for holes": {"bar": "missed, with an error in a change of 0.63 eV, where 0.5 was allowed and predicting no change gives 1.03", "least_change_taken_as_resolved": "0.65 eV"}}, "failed": {"barrier for electrons": "an error in a change of 1.63 eV, against a bar of 0.50 and 1.60 for predicting no change"}}, "known_limit": "Against 12 measured cases on GaN and SiC, ten of this method's conduction edges were within about 0.8 eV, as often high as low. MgO's was about 3 eV too low, and that of an oxide of Al and Ti 1.5 eV too high. So a change in the barrier for electrons between insulators was no better than predicting none.", "caveats": ["By our own rule, a cell is partly crystallised if its cations' strongest Bragg peak is over half a perfect crystal's. Glassy ones have 0.15 to 0.4 of it, and some lie between.", "The hybrid's gaps of these glasses can miss those of real films by about 2 eV either way. Silica's is 9.9 eV against a measured 8.9 (Afanas'ev and Stesmans, 2000), and MgO's barriers on GaN are 2.3 eV for holes and 0.1 for electrons, against a measured 1.2 and 2.8 (Supardan and colleagues, 2019)."], "quench_ps": 14.1, "partly_crystallised": false, "strongest_bragg_peak_of_the_cations": 0.242, "barriers_ev": {"electrons": 0.026, "holes": 2.939}, "r2scan_gap_at_one_k_point_ev": 0.051, "largest_force_left_ev_angstrom": 0.048, "structure_from_learned_potential": {"lattice_angstrom": [[9.228, 5.328, 0.0], [-9.228, 5.328, 0.0], [0.0, 0.0, 45.13]], "sites_fractional": [["Si", 0.0019, 0.5027, 0.6064], ["Si", 0.1665, 0.8367, 0.6079], ["Si", 0.0011, 0.9987, 0.6083], ["Si", 0.1744, 0.3384, 0.6067], ["Si", 0.3343, 0.6666, 0.6064], ["Si", 0.3403, 0.169, 0.6072], ["Si", 0.5026, 0.4962, 0.607], ["Si", 0.6624, 0.8305, 0.6085], ["Si", 0.5023, 0.9965, 0.6078], ["Si", 0.6689, 0.3349, 0.6071], ["Si", 0.8381, 0.6709, 0.608], ["Si", 0.8413, 0.1748, 0.6097], ["C", 0.1682, 0.6697, 0.5935], ["C", 0.3362, 0.0, 0.5937], ["C", 0.1695, 0.1671, 0.5943], ["C", 0.3388, 0.5022, 0.5926], ["C", 0.5009, 0.8325, 0.5926], ["C", 0.5033, 0.3335, 0.5921], ["C", 0.6686, 0.667, 0.5942], ["C", 0.833, 0.0017, 0.5957], ["C", 0.6706, 0.1673, 0.5947], ["C", 0.8347, 0.5025, 0.5933], ["C", 0.0014, 0.8346, 0.5927], ["C", 0.0047, 0.3361, 0.5933], ["Si", 0.1669, 0.6676, 0.5516], ["Si", 0.3337, 0.9998, 0.5518], ["Si", 0.167, 0.1664, 0.5521], ["Si", 0.3344, 0.5004, 0.5512], ["Si", 0.5003, 0.8332, 0.5513], ["Si", 0.5004, 0.3333, 0.5511], ["Si", 0.6671, 0.6668, 0.552], ["Si", 0.8329, 0.0005, 0.5526], ["Si", 0.6675, 0.1666, 0.5522], ["Si", 0.8333, 0.5006, 0.5516], ["Si", 0.0001, 0.8334, 0.5515], ["Si", 0.0004, 0.3334, 0.5516], ["C", 0.1667, 0.5, 0.5376], ["C", 0.3333, 0.8333, 0.5376], ["C", 0.1667, 1.0, 0.5376], ["C", 0.3333, 0.3333, 0.5376], ["C", 0.5, 0.6667, 0.5376], ["C", 0.5, 0.1667, 0.5376], ["C", 0.6667, 0.5, 0.5376], ["C", 0.8333, 0.8333, 0.5376], ["C", 0.6667, 1.0, 0.5376], ["C", 0.8333, 0.3333, 0.5376], ["C", 0.0, 0.6667, 0.5376], ["C", 0.0, 0.1667, 0.5376], ["Si", 0.1667, 0.5, 0.4956], ["Si", 0.3333, 0.8333, 0.4956], ["Si", 0.1667, 1.0, 0.4956], ["Si", 0.3333, 0.3333, 0.4956], ["Si", 0.5, 0.6667, 0.4956], ["Si", 0.5, 0.1667, 0.4956], ["Si", 0.6667, 0.5, 0.4956], ["Si", 0.8333, 0.8333, 0.4956], ["Si", 0.6667, 1.0, 0.4956], ["Si", 0.8333, 0.3333, 0.4956], ["Si", 0.0, 0.6667, 0.4956], ["Si", 0.0, 0.1667, 0.4956], ["C", 0.1667, 0.6667, 0.4817], ["C", 0.3333, 0.0, 0.4817], ["C", 0.1667, 0.1667, 0.4817], ["C", 0.3333, 0.5, 0.4817], ["C", 0.5, 0.8333, 0.4817], ["C", 0.5, 0.3333, 0.4817], ["C", 0.6667, 0.6667, 0.4817], ["C", 0.8333, 0.0, 0.4817], ["C", 0.6667, 0.1667, 0.4817], ["C", 0.8333, 0.5, 0.4817], ["C", 0.0, 0.8333, 0.4817], ["C", 0.0, 0.3333, 0.4817], ["Si", 0.1667, 0.6667, 0.4398], ["Si", 0.3333, 0.0, 0.4398], ["Si", 0.1667, 0.1667, 0.4398], ["Si", 0.3333, 0.5, 0.4398], ["Si", 0.5, 0.8333, 0.4398], ["Si", 0.5, 0.3333, 0.4398], ["Si", 0.6667, 0.6667, 0.4398], ["Si", 0.8333, 0.0, 0.4398], ["Si", 0.6667, 0.1667, 0.4398], ["Si", 0.8333, 0.5, 0.4398], ["Si", 0.0, 0.8333, 0.4398], ["Si", 0.0, 0.3333, 0.4398], ["C", 1.0, 0.5, 0.426], ["C", 0.1667, 0.8333, 0.426], ["C", 0.0, 0.0, 0.426], ["C", 0.1667, 0.3333, 0.426], ["C", 0.3333, 0.6667, 0.426], ["C", 0.3333, 0.1667, 0.426], ["C", 0.5, 0.5, 0.426], ["C", 0.6667, 0.8333, 0.426], ["C", 0.5, 1.0, 0.426], ["C", 0.6667, 0.3333, 0.426], ["C", 0.8333, 0.6667, 0.426], ["C", 0.8333, 0.1667, 0.426], ["Si", 1.0, 0.5, 0.3841], ["Si", 0.1667, 0.8333, 0.3841], ["Si", 0.0, 0.0, 0.3841], ["Si", 0.1667, 0.3333, 0.3841], ["Si", 0.3333, 0.6667, 0.3841], ["Si", 0.3333, 0.1667, 0.3841], ["Si", 0.5, 0.5, 0.3841], ["Si", 0.6667, 0.8333, 0.3841], ["Si", 0.5, 1.0, 0.3841], ["Si", 0.6667, 0.3333, 0.3841], ["Si", 0.8333, 0.6667, 0.3841], ["Si", 0.8333, 0.1667, 0.3841], ["C", 0.1667, 0.6667, 0.3701], ["C", 0.3333, 0.0, 0.3701], ["C", 0.1667, 0.1667, 0.3701], ["C", 0.3333, 0.5, 0.3701], ["C", 0.5, 0.8333, 0.3701], ["C", 0.5, 0.3333, 0.3701], ["C", 0.6667, 0.6667, 0.3701], ["C", 0.8333, 0.0, 0.3701], ["C", 0.6667, 0.1667, 0.3701], ["C", 0.8333, 0.5, 0.3701], ["C", 0.0, 0.8333, 0.3701], ["C", 0.0, 0.3333, 0.3701], ["H", 0.1667, 0.6667, 0.3464], ["H", 0.3333, 0.0, 0.3464], ["H", 0.1667, 0.1667, 0.3464], ["H", 0.3333, 0.5, 0.3464], ["H", 0.5, 0.8333, 0.3464], ["H", 0.5, 0.3333, 0.3464], ["H", 0.6667, 0.6667, 0.3464], ["H", 0.8333, 0.0, 0.3464], ["H", 0.6667, 0.1667, 0.3464], ["H", 0.8333, 0.5, 0.3464], ["H", 0.0, 0.8333, 0.3464], ["H", 0.0, 0.3333, 0.3464], ["Si", 0.998, 0.5048, 0.9994], ["Si", 0.1735, 0.842, 0.9996], ["Si", 0.9984, 0.0031, 0.9983], ["Si", 0.1638, 0.3352, 0.9986], ["Si", 0.3341, 0.6685, 0.0018], ["Si", 0.3297, 0.1724, 0.9978], ["Si", 0.4983, 0.5059, 0.0002], ["Si", 0.6649, 0.8359, 0.0], ["Si", 0.4967, 0.0018, 0.9994], ["Si", 0.6655, 0.3387, 0.9991], ["Si", 0.8377, 0.6712, 0.9994], ["Si", 0.8302, 0.1701, 0.9973], ["C", 0.1676, 0.6709, 0.014], ["C", 0.335, 0.0066, 0.014], ["C", 0.1639, 0.17, 0.0141], ["C", 0.3313, 0.5011, 0.0147], ["C", 0.499, 0.8364, 0.0148], ["C", 0.4985, 0.3384, 0.0134], ["C", 0.6683, 0.6706, 0.014], ["C", 0.8305, 0.003, 0.0132], ["C", 0.6637, 0.1688, 0.0132], ["C", 0.8331, 0.503, 0.0147], ["C", 0.0036, 0.8375, 0.0135], ["C", 0.9971, 0.3361, 0.0131], ["Si", 0.1664, 0.6673, 0.0555], ["Si", 0.3336, 0.0016, 0.0553], ["Si", 0.1662, 0.1673, 0.055], ["Si", 0.3327, 0.4993, 0.0558], ["Si", 0.5001, 0.8342, 0.0559], ["Si", 0.4994, 0.334, 0.055], ["Si", 0.6673, 0.6673, 0.0554], ["Si", 0.8331, 0.001, 0.0549], ["Si", 0.6663, 0.167, 0.0549], ["Si", 0.8333, 0.5002, 0.0555], ["Si", 0.0009, 0.8343, 0.0551], ["Si", 0.9991, 0.3332, 0.0548], ["C", 0.1667, 0.5, 0.0696], ["C", 0.3333, 0.8333, 0.0696], ["C", 0.1667, 1.0, 0.0696], ["C", 0.3333, 0.3333, 0.0696], ["C", 0.5, 0.6667, 0.0696], ["C", 0.5, 0.1667, 0.0696], ["C", 0.6667, 0.5, 0.0696], ["C", 0.8333, 0.8333, 0.0696], ["C", 0.6667, 1.0, 0.0696], ["C", 0.8333, 0.3333, 0.0696], ["C", 0.0, 0.6667, 0.0696], ["C", 0.0, 0.1667, 0.0696], ["Si", 0.1667, 0.5, 0.1116], ["Si", 0.3333, 0.8333, 0.1116], ["Si", 0.1667, 1.0, 0.1116], ["Si", 0.3333, 0.3333, 0.1116], ["Si", 0.5, 0.6667, 0.1116], ["Si", 0.5, 0.1667, 0.1116], ["Si", 0.6667, 0.5, 0.1116], ["Si", 0.8333, 0.8333, 0.1116], ["Si", 0.6667, 1.0, 0.1116], ["Si", 0.8333, 0.3333, 0.1116], ["Si", 0.0, 0.6667, 0.1116], ["Si", 0.0, 0.1667, 0.1116], ["C", 0.1667, 0.6667, 0.1256], ["C", 0.3333, 0.0, 0.1256], ["C", 0.1667, 0.1667, 0.1256], ["C", 0.3333, 0.5, 0.1256], ["C", 0.5, 0.8333, 0.1256], ["C", 0.5, 0.3333, 0.1256], ["C", 0.6667, 0.6667, 0.1256], ["C", 0.8333, 0.0, 0.1256], ["C", 0.6667, 0.1667, 0.1256], ["C", 0.8333, 0.5, 0.1256], ["C", 0.0, 0.8333, 0.1256], ["C", 0.0, 0.3333, 0.1256], ["Si", 0.1667, 0.6667, 0.1674], ["Si", 0.3333, 0.0, 0.1674], ["Si", 0.1667, 0.1667, 0.1674], ["Si", 0.3333, 0.5, 0.1674], ["Si", 0.5, 0.8333, 0.1674], ["Si", 0.5, 0.3333, 0.1674], ["Si", 0.6667, 0.6667, 0.1674], ["Si", 0.8333, 0.0, 0.1674], ["Si", 0.6667, 0.1667, 0.1674], ["Si", 0.8333, 0.5, 0.1674], ["Si", 0.0, 0.8333, 0.1674], ["Si", 0.0, 0.3333, 0.1674], ["C", 1.0, 0.5, 0.1812], ["C", 0.1667, 0.8333, 0.1812], ["C", 0.0, 0.0, 0.1812], ["C", 0.1667, 0.3333, 0.1812], ["C", 0.3333, 0.6667, 0.1812], ["C", 0.3333, 0.1667, 0.1812], ["C", 0.5, 0.5, 0.1812], ["C", 0.6667, 0.8333, 0.1812], ["C", 0.5, 1.0, 0.1812], ["C", 0.6667, 0.3333, 0.1812], ["C", 0.8333, 0.6667, 0.1812], ["C", 0.8333, 0.1667, 0.1812], ["Si", 1.0, 0.5, 0.2232], ["Si", 0.1667, 0.8333, 0.2232], ["Si", 0.0, 0.0, 0.2232], ["Si", 0.1667, 0.3333, 0.2232], ["Si", 0.3333, 0.6667, 0.2232], ["Si", 0.3333, 0.1667, 0.2232], ["Si", 0.5, 0.5, 0.2232], ["Si", 0.6667, 0.8333, 0.2232], ["Si", 0.5, 1.0, 0.2232], ["Si", 0.6667, 0.3333, 0.2232], ["Si", 0.8333, 0.6667, 0.2232], ["Si", 0.8333, 0.1667, 0.2232], ["C", 0.1667, 0.6667, 0.2371], ["C", 0.3333, 0.0, 0.2371], ["C", 0.1667, 0.1667, 0.2371], ["C", 0.3333, 0.5, 0.2371], ["C", 0.5, 0.8333, 0.2371], ["C", 0.5, 0.3333, 0.2371], ["C", 0.6667, 0.6667, 0.2371], ["C", 0.8333, 0.0, 0.2371], ["C", 0.6667, 0.1667, 0.2371], ["C", 0.8333, 0.5, 0.2371], ["C", 0.0, 0.8333, 0.2371], ["C", 0.0, 0.3333, 0.2371], ["H", 0.1667, 0.6667, 0.2608], ["H", 0.3333, 0.0, 0.2608], ["H", 0.1667, 0.1667, 0.2608], ["H", 0.3333, 0.5, 0.2608], ["H", 0.5, 0.8333, 0.2608], ["H", 0.5, 0.3333, 0.2608], ["H", 0.6667, 0.6667, 0.2608], ["H", 0.8333, 0.0, 0.2608], ["H", 0.6667, 0.1667, 0.2608], ["H", 0.8333, 0.5, 0.2608], ["H", 0.0, 0.8333, 0.2608], ["H", 0.0, 0.3333, 0.2608], ["O", 0.5384, 0.7367, 0.8642], ["O", 0.9974, 0.5064, 0.6424], ["Mg", 0.8025, 0.3336, 0.9354], ["O", 0.7461, 0.4674, 0.9098], ["O", 0.0221, 0.5868, 0.7424], ["Mg", 0.1598, 0.507, 0.9392], ["Ge", 0.9829, 0.4005, 0.8746], ["O", 0.5245, 0.2541, 0.8618], ["O", 0.2036, 0.4576, 0.7513], ["O", 0.2564, 0.1746, 0.7399], ["Ge", 0.3444, 0.8769, 0.9357], ["O", 0.6455, 0.9276, 0.6998], ["O", 0.9844, 0.7526, 0.9018], ["O", 0.6551, 0.1992, 0.8086], ["Ge", 0.1038, 0.7675, 0.7264], ["Mg", 0.6709, 0.5231, 0.943], ["Ge", 0.6861, 0.7664, 0.8855], ["Ge", 0.6882, 0.2336, 0.7683], ["O", 0.8144, 0.1717, 0.9617], ["O", 0.3006, 0.3284, 0.6931], ["O", 0.1896, 0.354, 0.6425], ["O", 0.3786, 0.4177, 0.8632], ["O", 0.2721, 0.8866, 0.7409], ["O", 0.3182, 0.1749, 0.9629], ["O", 0.3353, 0.6629, 0.6426], ["O", 0.6108, 0.0609, 0.7544], ["Ge", 0.5382, 0.016, 0.8207], ["O", 0.3676, 0.974, 0.8034], ["Mg", 0.679, 0.0079, 0.9356], ["O", 0.4496, 0.628, 0.6862], ["O", 0.8051, 0.9147, 0.7478], ["O", 0.0063, 0.7044, 0.693], ["Mg", 0.344, 0.004, 0.6708], ["O", 0.7177, 0.7109, 0.7928], ["Ge", 0.4818, 0.8091, 0.6673], ["O", 0.9959, 0.985, 0.644], ["Mg", 0.0275, 0.3992, 0.7288], ["O", 0.6707, 0.3549, 0.9639], ["O", 0.6325, 0.8075, 0.6448], ["Mg", 0.5778, 0.7146, 0.8233], ["O", 0.1201, 0.4406, 0.6884], ["Ge", 0.2174, 0.5476, 0.8256], ["O", 0.0918, 0.7239, 0.7922], ["Mg", 0.457, 0.901, 0.7282], ["Ge", 0.4934, 0.679, 0.9419], ["Ge", 0.2128, 0.8255, 0.8197], ["O", 0.558, 0.4238, 0.8159], ["O", 0.2544, 0.1797, 0.8229], ["O", 0.4913, 0.8307, 0.92], ["O", 0.9854, 0.1268, 0.7076], ["O", 0.3645, 0.013, 0.9091], ["Mg", 0.7129, 0.3804, 0.8329], ["O", 0.864, 0.2025, 0.6462], ["O", 0.7908, 0.9536, 0.8979], ["Mg", 0.4596, 0.3297, 0.7257], ["Mg", 0.209, 0.0078, 0.7635], ["O", 0.9897, 0.4102, 0.912], ["O", 0.3402, 0.6638, 0.9654], ["O", 0.0246, 0.865, 0.7425], ["O", 0.8462, 0.6689, 0.964], ["Ge", 0.351, 0.3794, 0.9032], ["O", 0.1629, 0.3421, 0.9628], ["O", 0.6052, 0.335, 0.758], ["O", 0.889, 0.4887, 0.8591], ["O", 0.845, 0.6874, 0.6445], ["Ge", 0.8516, 0.605, 0.8852], ["Mg", 0.6448, 0.9062, 0.769], ["Ge", 0.3742, 0.5653, 0.763], ["Ge", 0.1659, 0.1495, 0.7062], ["O", 0.055, 0.4642, 0.8067], ["O", 0.5042, 0.5287, 0.9639], ["O", 0.3677, 0.1782, 0.643], ["O", 0.3426, 0.5429, 0.9147], ["O", 0.2784, 0.7277, 0.8392], ["O", 0.8769, 0.3394, 0.7639], ["Mg", 0.3532, 0.7039, 0.8859], ["Ge", 0.654, 0.5141, 0.7776], ["O", 0.9508, 0.0092, 0.8482], ["O", 0.623, 0.4729, 0.6932], ["O", 0.8098, 0.5055, 0.7975], ["O", 0.6705, 0.1627, 0.9089], ["O", 0.8384, 0.8198, 0.69], ["O", 0.0273, 0.9545, 0.7916], ["Ge", 0.0877, 0.0129, 0.8278], ["O", 0.1527, 0.9923, 0.6895], ["O", 0.4949, 0.9729, 0.6437], ["O", 0.6289, 0.6652, 0.9184], ["O", 0.192, 0.8468, 0.9632], ["Ge", 0.2882, 0.4716, 0.6727], ["O", 0.5048, 0.4775, 0.6435], ["Mg", 0.8165, 0.5239, 0.7093], ["O", 0.9934, 0.0048, 0.9634], ["Ge", 0.0005, 0.8436, 0.6665], ["O", 0.2156, 0.7127, 0.9181], ["O", 0.0031, 0.5178, 0.9635], ["O", 0.4877, 0.4878, 0.7588], ["Ge", 0.9493, 0.3659, 0.6676], ["O", 0.6692, 0.339, 0.6433], ["O", 0.6087, 0.9085, 0.8104], ["Ge", 0.5259, 0.3249, 0.6661], ["Mg", 0.6512, 0.6502, 0.6703], ["O", 0.1379, 0.8951, 0.8444], ["O", 0.4668, 0.1922, 0.6943], ["O", 0.4883, 0.9874, 0.963], ["Ge", 0.9746, 0.532, 0.7812], ["O", 0.1576, 0.8511, 0.644], ["O", 0.645, 0.8311, 0.9639], ["O", 0.1029, 0.188, 0.901], ["O", 0.8959, 0.2199, 0.8628], ["Ge", 0.9459, 0.1009, 0.8802], ["Ge", 0.5199, 0.1149, 0.8877], ["Ge", 0.8179, 0.9547, 0.7076], ["O", 0.507, 0.9957, 0.8586], ["Ge", 0.4154, 0.3103, 0.8403], ["O", 0.7845, 0.6238, 0.7483], ["Ge", 0.8689, 0.8057, 0.7654], ["Mg", 0.1479, 0.1613, 0.9431], ["O", 0.4638, 0.7483, 0.7549], ["Mg", 0.0228, 0.6982, 0.9399], ["O", 0.1677, 0.4809, 0.8621], ["O", 0.7535, 0.672, 0.8638], ["O", 0.8593, 0.3652, 0.6996], ["O", 0.3692, 0.8443, 0.6901], ["O", 0.3699, 0.5675, 0.806]]}, "structure_after_r2scan": {"lattice_angstrom": [[9.228, 5.328, 0.0], [-9.228, 5.328, 0.0], [0.0, 0.0, 45.13]], "sites_fractional": [["Si", 0.0003, 0.5004, 0.6065], ["Si", 0.1649, 0.8344, 0.6077], ["Si", 0.9994, 0.9964, 0.6087], ["Si", 0.1733, 0.3366, 0.6067], ["Si", 0.3321, 0.6653, 0.6057], ["Si", 0.3387, 0.1671, 0.6072], ["Si", 0.5012, 0.4939, 0.607], ["Si", 0.6601, 0.8282, 0.6085], ["Si", 0.5006, 0.9948, 0.6077], ["Si", 0.6675, 0.3325, 0.607], ["Si", 0.8365, 0.6683, 0.6078], ["Si", 0.8397, 0.1723, 0.6094], ["C", 0.1655, 0.6673, 0.5932], ["C", 0.3343, 0.9981, 0.5936], ["C", 0.1674, 0.1648, 0.5945], ["C", 0.3374, 0.5004, 0.5926], ["C", 0.4995, 0.8309, 0.5923], ["C", 0.5016, 0.3312, 0.5921], ["C", 0.6671, 0.665, 0.5943], ["C", 0.8313, 0.9991, 0.5959], ["C", 0.6688, 0.165, 0.5945], ["C", 0.8331, 0.4999, 0.5933], ["C", 0.9996, 0.8326, 0.5927], ["C", 0.0036, 0.3342, 0.5933], ["Si", 0.1664, 0.6673, 0.5515], ["Si", 0.3336, 0.9997, 0.5518], ["Si", 0.1668, 0.1661, 0.5521], ["Si", 0.3346, 0.5003, 0.5513], ["Si", 0.5004, 0.8333, 0.5513], ["Si", 0.5005, 0.3332, 0.5511], ["Si", 0.6669, 0.6666, 0.552], ["Si", 0.8328, 0.0001, 0.5527], ["Si", 0.6674, 0.1664, 0.5522], ["Si", 0.8333, 0.5005, 0.5517], ["Si", 0.0001, 0.8333, 0.5516], ["Si", 0.0006, 0.3334, 0.5517], ["C", 0.1667, 0.5, 0.5376], ["C", 0.3333, 0.8333, 0.5376], ["C", 0.1667, 1.0, 0.5376], ["C", 0.3333, 0.3333, 0.5376], ["C", 0.5, 0.6667, 0.5376], ["C", 0.5, 0.1667, 0.5376], ["C", 0.6667, 0.5, 0.5376], ["C", 0.8333, 0.8333, 0.5376], ["C", 0.6667, 1.0, 0.5376], ["C", 0.8333, 0.3333, 0.5376], ["C", 0.0, 0.6667, 0.5376], ["C", 0.0, 0.1667, 0.5376], ["Si", 0.1667, 0.5, 0.4956], ["Si", 0.3333, 0.8333, 0.4956], ["Si", 0.1667, 1.0, 0.4956], ["Si", 0.3333, 0.3333, 0.4956], ["Si", 0.5, 0.6667, 0.4956], ["Si", 0.5, 0.1667, 0.4956], ["Si", 0.6667, 0.5, 0.4956], ["Si", 0.8333, 0.8333, 0.4956], ["Si", 0.6667, 1.0, 0.4956], ["Si", 0.8333, 0.3333, 0.4956], ["Si", 0.0, 0.6667, 0.4956], ["Si", 0.0, 0.1667, 0.4956], ["C", 0.1667, 0.6667, 0.4817], ["C", 0.3333, 0.0, 0.4817], ["C", 0.1667, 0.1667, 0.4817], ["C", 0.3333, 0.5, 0.4817], ["C", 0.5, 0.8333, 0.4817], ["C", 0.5, 0.3333, 0.4817], ["C", 0.6667, 0.6667, 0.4817], ["C", 0.8333, 0.0, 0.4817], ["C", 0.6667, 0.1667, 0.4817], ["C", 0.8333, 0.5, 0.4817], ["C", 0.0, 0.8333, 0.4817], ["C", 0.0, 0.3333, 0.4817], ["Si", 0.1667, 0.6667, 0.4398], ["Si", 0.3333, 0.0, 0.4398], ["Si", 0.1667, 0.1667, 0.4398], ["Si", 0.3333, 0.5, 0.4398], ["Si", 0.5, 0.8333, 0.4398], ["Si", 0.5, 0.3333, 0.4398], ["Si", 0.6667, 0.6667, 0.4398], ["Si", 0.8333, 0.0, 0.4398], ["Si", 0.6667, 0.1667, 0.4398], ["Si", 0.8333, 0.5, 0.4398], ["Si", 0.0, 0.8333, 0.4398], ["Si", 0.0, 0.3333, 0.4398], ["C", 1.0, 0.5, 0.426], ["C", 0.1667, 0.8333, 0.426], ["C", 0.0, 0.0, 0.426], ["C", 0.1667, 0.3333, 0.426], ["C", 0.3333, 0.6667, 0.426], ["C", 0.3333, 0.1667, 0.426], ["C", 0.5, 0.5, 0.426], ["C", 0.6667, 0.8333, 0.426], ["C", 0.5, 1.0, 0.426], ["C", 0.6667, 0.3333, 0.426], ["C", 0.8333, 0.6667, 0.426], ["C", 0.8333, 0.1667, 0.426], ["Si", 1.0, 0.5, 0.3841], ["Si", 0.1667, 0.8333, 0.3841], ["Si", 0.0, 0.0, 0.3841], ["Si", 0.1667, 0.3333, 0.3841], ["Si", 0.3333, 0.6667, 0.3841], ["Si", 0.3333, 0.1667, 0.3841], ["Si", 0.5, 0.5, 0.3841], ["Si", 0.6667, 0.8333, 0.3841], ["Si", 0.5, 1.0, 0.3841], ["Si", 0.6667, 0.3333, 0.3841], ["Si", 0.8333, 0.6667, 0.3841], ["Si", 0.8333, 0.1667, 0.3841], ["C", 0.1667, 0.6667, 0.3701], ["C", 0.3333, 0.0, 0.3701], ["C", 0.1667, 0.1667, 0.3701], ["C", 0.3333, 0.5, 0.3701], ["C", 0.5, 0.8333, 0.3701], ["C", 0.5, 0.3333, 0.3701], ["C", 0.6667, 0.6667, 0.3701], ["C", 0.8333, 0.0, 0.3701], ["C", 0.6667, 0.1667, 0.3701], ["C", 0.8333, 0.5, 0.3701], ["C", 0.0, 0.8333, 0.3701], ["C", 0.0, 0.3333, 0.3701], ["H", 0.1667, 0.6667, 0.3464], ["H", 0.3333, 0.0, 0.3464], ["H", 0.1667, 0.1667, 0.3464], ["H", 0.3333, 0.5, 0.3464], ["H", 0.5, 0.8333, 0.3464], ["H", 0.5, 0.3333, 0.3464], ["H", 0.6667, 0.6667, 0.3464], ["H", 0.8333, 0.0, 0.3464], ["H", 0.6667, 0.1667, 0.3464], ["H", 0.8333, 0.5, 0.3464], ["H", 0.0, 0.8333, 0.3464], ["H", 0.0, 0.3333, 0.3464], ["Si", 0.9993, 0.5032, 0.9991], ["Si", 0.1729, 0.839, 0.9992], ["Si", 0.9983, 0.0005, 0.9982], ["Si", 0.1654, 0.3344, 0.9984], ["Si", 0.3341, 0.666, 0.0015], ["Si", 0.3316, 0.1698, 0.9979], ["Si", 0.4986, 0.5033, 0.0003], ["Si", 0.6645, 0.8328, 0.9998], ["Si", 0.4968, 0.9989, 0.9993], ["Si", 0.6659, 0.3358, 0.9991], ["Si", 0.8371, 0.6686, 0.9989], ["Si", 0.8309, 0.1679, 0.9972], ["C", 0.1669, 0.6681, 0.0138], ["C", 0.3338, 0.0035, 0.0138], ["C", 0.1616, 0.1668, 0.014], ["C", 0.3307, 0.4982, 0.0145], ["C", 0.4983, 0.8335, 0.0146], ["C", 0.4974, 0.3348, 0.0133], ["C", 0.6678, 0.6675, 0.0138], ["C", 0.8292, 0.0002, 0.0131], ["C", 0.6629, 0.1656, 0.0131], ["C", 0.8324, 0.4993, 0.0145], ["C", 0.0022, 0.8341, 0.0132], ["C", 0.9962, 0.3328, 0.013], ["Si", 0.1668, 0.6673, 0.0555], ["Si", 0.3339, 0.0012, 0.0554], ["Si", 0.1667, 0.1672, 0.0553], ["Si", 0.3329, 0.4993, 0.0559], ["Si", 0.5003, 0.834, 0.0559], ["Si", 0.4998, 0.3338, 0.0552], ["Si", 0.6676, 0.6672, 0.0555], ["Si", 0.8333, 0.0007, 0.055], ["Si", 0.6666, 0.1667, 0.055], ["Si", 0.8337, 0.5004, 0.0556], ["Si", 0.001, 0.8341, 0.0551], ["Si", 0.9996, 0.3332, 0.055], ["C", 0.1667, 0.5, 0.0696], ["C", 0.3333, 0.8333, 0.0696], ["C", 0.1667, 1.0, 0.0696], ["C", 0.3333, 0.3333, 0.0696], ["C", 0.5, 0.6667, 0.0696], ["C", 0.5, 0.1667, 0.0696], ["C", 0.6667, 0.5, 0.0696], ["C", 0.8333, 0.8333, 0.0696], ["C", 0.6667, 1.0, 0.0696], ["C", 0.8333, 0.3333, 0.0696], ["C", 0.0, 0.6667, 0.0696], ["C", 0.0, 0.1667, 0.0696], ["Si", 0.1667, 0.5, 0.1116], ["Si", 0.3333, 0.8333, 0.1116], ["Si", 0.1667, 1.0, 0.1116], ["Si", 0.3333, 0.3333, 0.1116], ["Si", 0.5, 0.6667, 0.1116], ["Si", 0.5, 0.1667, 0.1116], ["Si", 0.6667, 0.5, 0.1116], ["Si", 0.8333, 0.8333, 0.1116], ["Si", 0.6667, 1.0, 0.1116], ["Si", 0.8333, 0.3333, 0.1116], ["Si", 0.0, 0.6667, 0.1116], ["Si", 0.0, 0.1667, 0.1116], ["C", 0.1667, 0.6667, 0.1256], ["C", 0.3333, 0.0, 0.1256], ["C", 0.1667, 0.1667, 0.1256], ["C", 0.3333, 0.5, 0.1256], ["C", 0.5, 0.8333, 0.1256], ["C", 0.5, 0.3333, 0.1256], ["C", 0.6667, 0.6667, 0.1256], ["C", 0.8333, 0.0, 0.1256], ["C", 0.6667, 0.1667, 0.1256], ["C", 0.8333, 0.5, 0.1256], ["C", 0.0, 0.8333, 0.1256], ["C", 0.0, 0.3333, 0.1256], ["Si", 0.1667, 0.6667, 0.1674], ["Si", 0.3333, 0.0, 0.1674], ["Si", 0.1667, 0.1667, 0.1674], ["Si", 0.3333, 0.5, 0.1674], ["Si", 0.5, 0.8333, 0.1674], ["Si", 0.5, 0.3333, 0.1674], ["Si", 0.6667, 0.6667, 0.1674], ["Si", 0.8333, 0.0, 0.1674], ["Si", 0.6667, 0.1667, 0.1674], ["Si", 0.8333, 0.5, 0.1674], ["Si", 0.0, 0.8333, 0.1674], ["Si", 0.0, 0.3333, 0.1674], ["C", 1.0, 0.5, 0.1812], ["C", 0.1667, 0.8333, 0.1812], ["C", 0.0, 0.0, 0.1812], ["C", 0.1667, 0.3333, 0.1812], ["C", 0.3333, 0.6667, 0.1812], ["C", 0.3333, 0.1667, 0.1812], ["C", 0.5, 0.5, 0.1812], ["C", 0.6667, 0.8333, 0.1812], ["C", 0.5, 1.0, 0.1812], ["C", 0.6667, 0.3333, 0.1812], ["C", 0.8333, 0.6667, 0.1812], ["C", 0.8333, 0.1667, 0.1812], ["Si", 1.0, 0.5, 0.2232], ["Si", 0.1667, 0.8333, 0.2232], ["Si", 0.0, 0.0, 0.2232], ["Si", 0.1667, 0.3333, 0.2232], ["Si", 0.3333, 0.6667, 0.2232], ["Si", 0.3333, 0.1667, 0.2232], ["Si", 0.5, 0.5, 0.2232], ["Si", 0.6667, 0.8333, 0.2232], ["Si", 0.5, 1.0, 0.2232], ["Si", 0.6667, 0.3333, 0.2232], ["Si", 0.8333, 0.6667, 0.2232], ["Si", 0.8333, 0.1667, 0.2232], ["C", 0.1667, 0.6667, 0.2371], ["C", 0.3333, 0.0, 0.2371], ["C", 0.1667, 0.1667, 0.2371], ["C", 0.3333, 0.5, 0.2371], ["C", 0.5, 0.8333, 0.2371], ["C", 0.5, 0.3333, 0.2371], ["C", 0.6667, 0.6667, 0.2371], ["C", 0.8333, 0.0, 0.2371], ["C", 0.6667, 0.1667, 0.2371], ["C", 0.8333, 0.5, 0.2371], ["C", 0.0, 0.8333, 0.2371], ["C", 0.0, 0.3333, 0.2371], ["H", 0.1667, 0.6667, 0.2608], ["H", 0.3333, 0.0, 0.2608], ["H", 0.1667, 0.1667, 0.2608], ["H", 0.3333, 0.5, 0.2608], ["H", 0.5, 0.8333, 0.2608], ["H", 0.5, 0.3333, 0.2608], ["H", 0.6667, 0.6667, 0.2608], ["H", 0.8333, 0.0, 0.2608], ["H", 0.6667, 0.1667, 0.2608], ["H", 0.8333, 0.5, 0.2608], ["H", 0.0, 0.8333, 0.2608], ["H", 0.0, 0.3333, 0.2608], ["O", 0.536, 0.721, 0.8642], ["O", 0.9948, 0.5008, 0.6424], ["Mg", 0.7981, 0.3228, 0.9352], ["O", 0.7387, 0.4528, 0.9094], ["O", 0.0208, 0.5711, 0.7425], ["Mg", 0.1585, 0.5005, 0.9386], ["Ge", 0.9766, 0.3818, 0.8746], ["O", 0.5228, 0.2353, 0.8615], ["O", 0.1993, 0.4361, 0.7502], ["O", 0.2535, 0.158, 0.7405], ["Ge", 0.3429, 0.8667, 0.936], ["O", 0.6426, 0.9129, 0.7017], ["O", 0.9809, 0.7361, 0.901], ["O", 0.6529, 0.1787, 0.809], ["Ge", 0.1016, 0.7517, 0.7264], ["Mg", 0.6677, 0.5137, 0.9428], ["Ge", 0.6846, 0.7526, 0.8853], ["Ge", 0.6841, 0.214, 0.7687], ["O", 0.8133, 0.1653, 0.9616], ["O", 0.2929, 0.3147, 0.694], ["O", 0.1898, 0.3495, 0.6424], ["O", 0.3762, 0.3994, 0.8627], ["O", 0.27, 0.8709, 0.7408], ["O", 0.3136, 0.1678, 0.9631], ["O", 0.3284, 0.6633, 0.6416], ["O", 0.6067, 0.0409, 0.7551], ["Ge", 0.5368, 0.9952, 0.8213], ["O", 0.3661, 0.9505, 0.8042], ["Mg", 0.6783, 0.9984, 0.9359], ["O", 0.4383, 0.616, 0.6853], ["O", 0.8022, 0.8958, 0.749], ["O", 0.0042, 0.694, 0.6928], ["Mg", 0.3413, 0.9983, 0.6707], ["O", 0.7133, 0.6889, 0.7933], ["Ge", 0.4705, 0.7985, 0.6656], ["O", 0.9921, 0.9781, 0.6443], ["Mg", 0.0192, 0.3805, 0.7288], ["O", 0.6675, 0.3465, 0.9638], ["O", 0.6262, 0.8014, 0.6449], ["Mg", 0.5731, 0.6909, 0.8236], ["O", 0.1107, 0.4261, 0.6885], ["Ge", 0.2109, 0.5239, 0.8258], ["O", 0.0893, 0.7047, 0.7928], ["Mg", 0.4557, 0.8835, 0.728], ["Ge", 0.4921, 0.6708, 0.9417], ["Ge", 0.2098, 0.8041, 0.8205], ["O", 0.5543, 0.4037, 0.816], ["O", 0.2542, 0.1583, 0.8223], ["O", 0.4907, 0.8229, 0.92], ["O", 0.9802, 0.1138, 0.7094], ["O", 0.3626, 0.0018, 0.9091], ["Mg", 0.7096, 0.361, 0.8327], ["O", 0.8611, 0.197, 0.6459], ["O", 0.7886, 0.9386, 0.8977], ["Mg", 0.4561, 0.3133, 0.7262], ["Mg", 0.2037, 0.9897, 0.7638], ["O", 0.9858, 0.3997, 0.9119], ["O", 0.3394, 0.6585, 0.965], ["O", 0.0204, 0.8462, 0.743], ["O", 0.8437, 0.6615, 0.9635], ["Ge", 0.3522, 0.3722, 0.9029], ["O", 0.1614, 0.3369, 0.9627], ["O", 0.5988, 0.3137, 0.7586], ["O", 0.8849, 0.4717, 0.8588], ["O", 0.8429, 0.6823, 0.6443], ["Ge", 0.8472, 0.5881, 0.8847], ["Mg", 0.6384, 0.8838, 0.7694], ["Ge", 0.3676, 0.5441, 0.7631], ["Ge", 0.16, 0.1364, 0.7075], ["O", 0.0514, 0.4439, 0.806], ["O", 0.5023, 0.5224, 0.9639], ["O", 0.3659, 0.1746, 0.643], ["O", 0.3424, 0.5353, 0.914], ["O", 0.2724, 0.7037, 0.8401], ["O", 0.8718, 0.3216, 0.7634], ["Mg", 0.3565, 0.7014, 0.8854], ["Ge", 0.6495, 0.4939, 0.7779], ["O", 0.951, 0.9962, 0.8481], ["O", 0.6185, 0.4653, 0.6932], ["O", 0.8059, 0.4849, 0.7975], ["O", 0.6698, 0.1503, 0.9088], ["O", 0.8355, 0.8094, 0.6903], ["O", 0.0238, 0.9336, 0.7922], ["Ge", 0.086, 0.9935, 0.8282], ["O", 0.1481, 0.9827, 0.6897], ["O", 0.4915, 0.9689, 0.6435], ["O", 0.6269, 0.6549, 0.9184], ["O", 0.1905, 0.841, 0.9628], ["Ge", 0.2792, 0.4548, 0.6741], ["O", 0.5041, 0.473, 0.6434], ["Mg", 0.8122, 0.5159, 0.709], ["O", 0.9906, 0.9991, 0.9632], ["Ge", 0.9975, 0.8355, 0.6664], ["O", 0.2143, 0.7038, 0.9179], ["O", 0.0027, 0.5121, 0.9632], ["O", 0.4836, 0.4689, 0.759], ["Ge", 0.942, 0.3587, 0.6674], ["O", 0.6671, 0.3341, 0.6432], ["O", 0.6057, 0.8863, 0.8109], ["Ge", 0.5235, 0.3188, 0.666], ["Mg", 0.6456, 0.6435, 0.6705], ["O", 0.1358, 0.8759, 0.8449], ["O", 0.4656, 0.1847, 0.6938], ["O", 0.4869, 0.9813, 0.9629], ["Ge", 0.9713, 0.5142, 0.7811], ["O", 0.1552, 0.8462, 0.6439], ["O", 0.6442, 0.8242, 0.9637], ["O", 0.097, 0.1753, 0.901], ["O", 0.8854, 0.2005, 0.8631], ["Ge", 0.9419, 0.0858, 0.88], ["Ge", 0.5185, 0.0994, 0.8876], ["Ge", 0.814, 0.9406, 0.7092], ["O", 0.5046, 0.9759, 0.8594], ["Ge", 0.4124, 0.29, 0.8402], ["O", 0.7801, 0.6047, 0.7486], ["Ge", 0.8656, 0.7859, 0.7662], ["Mg", 0.1455, 0.1567, 0.9429], ["O", 0.4577, 0.7273, 0.7549], ["Mg", 0.022, 0.6903, 0.9396], ["O", 0.158, 0.4516, 0.8615], ["O", 0.7499, 0.6568, 0.8635], ["O", 0.8515, 0.3558, 0.6993], ["O", 0.3673, 0.8382, 0.6898], ["O", 0.3636, 0.5467, 0.806]]}, "definitions": "The barrier for holes is the channel's valence edge less the insulator's, and that for electrons is the insulator's conduction edge less the channel's. By our own rule, the glass's valence edge passes over one filled level for every 20 anions, which in oxides usually puts it 0.2 to 0.7 eV under the highest, and with nitrogen can put it further. Its conduction edge passes over up to as many empty levels that are spread over fewer than ten atoms.", "run_times": ["r²SCAN and HSE06 on the channel's crystal (8 atoms): 8 s on 16 vCPUs (Intel Xeon).", "melt, quench and vibrations of the glass with PET-MAD, 6 runs (117 atoms): 1,031 to 1,097 s each on 4 vCPUs (Intel Xeon).", "r²SCAN relaxation of the glass in the DFT code, 6 runs (117 atoms): 153 to 381 s each on 16 vCPUs (AMD EPYC, Intel Xeon).", "levels of the glass in the DFT code, once with HSE06 and twice with dielectric-dependent PBE0, 6 runs (117 atoms): 289 to 491 s each on 16 vCPUs (AMD EPYC).", "melt and quench of the insulator on the channel with PET-MAD, 10 runs (292 atoms): 1,388 to 2,058 s each on 16 vCPUs (AMD EPYC).", "r²SCAN relaxation of the stack in the DFT code, 10 runs (388 atoms): 175 to 1,020 s each on 16 vCPUs (AMD EPYC, Intel Xeon)."]}